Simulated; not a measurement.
{"formula": "SrCaBi6", "space_group": "P4/mmm", "property": "relaxed structure and formation energy", "method": {"name": "r²SCAN+rVV10", "program": "dft"}, "notes": ["A learned potential took the relaxation's first steps, and DFT finished it. No distortion of lower symmetry was looked for, except any that an order of spins or orbitals brings, so the crystal may be unstable against one.", "The values with spin–orbit coupling rest on a further run, with no atom moved. All the others leave it out.", "The hull is built from a list of measured and predicted phases of these elements, in the same method. Most of those were relaxed by a learned potential and then loosely by DFT, which in a few left the potential's cell as it was.", "Without spin–orbit coupling, which lowers free atoms of Tl, Pb, Bi and Po, the cohesive energy is too high.", "The states at the Fermi level are averaged over about 0.1 eV.", "A label such as Bi1 counts that element's sites, in the structure's order.", "The formation energy is relative to fcc Sr (ferromagnetic in r²SCAN+rVV10, unlike the real metal; the moments lower that metal by about 8 meV per Sr atom), fcc Ca and rhombohedral Bi.", "Our list of phases has no other structure of this formula, so none was compared."], "structure": {"cell": {"a": 4.991, "c": 9.927}, "sites": [["Sr", "1a", 0, 0, 0], ["Ca", "1b", 0, 0, 0.5], ["Bi", "1c", 0.5, 0.5, 0], ["Bi", "1d", 0.5, 0.5, 0.5], ["Bi", "4i", 0, 0.5, 0.2561]], "relaxed_in": "r²SCAN+rVV10", "before_relaxation": {"source": "a calculated one from the Alexandria database", "space_group": "P4/mmm", "cell": {"a": 5.044, "c": 10.057}, "sites": [["Sr", "1a", 0, 0, 0], ["Ca", "1b", 0, 0, 0.5], ["Bi", "1c", 0.5, 0.5, 0], ["Bi", "1d", 0.5, 0.5, 0.5], ["Bi", "4i", 0, 0.5, 0.2558]]}}, "values": {"formation_energy_eV_per_atom": -0.464, "energy_above_hull_meV_per_atom": 48, "cohesive_energy_eV_per_atom": 2.89, "band_gap_eV": 0.0, "states_at_fermi_level_per_eV_per_atom": 0.41, "unenhanced_sommerfeld_coefficient_mJ_per_K2_per_mol_of_atoms": 0.98, "density_g_per_cm3": 9.28, "volume_Å3_per_atom": 30.9, "magnetic_order": "none", "formation_energy_with_spin_orbit_eV_per_atom": -0.456, "band_gap_with_spin_orbit_eV": 0.0, "states_at_fermi_level_with_spin_orbit_per_eV_per_atom": 0.46, "dimensions_of_bonding": 3, "is_polar": false, "nearest_neighbours_Å": {"Bi–Bi": 3.48, "Ca–Bi": 3.48, "Sr–Bi": 3.53}, "neighbours": {"Sr": "12 Bi (4 at 3.53 and 8 at 3.56 Å) [cuboctahedron]", "Ca": "12 Bi (8 at 3.48 and 4 at 3.53 Å) [cuboctahedron]", "Bi1": "4 Sr at 3.53 Å and 8 Bi at 3.56 Å [cuboctahedron]", "Bi2": "8 Bi at 3.48 Å and 4 Ca at 3.53 Å", "Bi3": "2 Ca at 3.48 Å, 8 Bi (2 at 3.48, 4 at 3.53 and 2 at 3.56 Å) and 2 Sr at 3.56 Å [cuboctahedron]"}, "lowest_mixture_of_other_formulas": [{"formula": "CaBi2", "space_group": "Cmcm", "share_of_atoms": 0.375, "formation_energy_eV_per_atom": -0.641, "structure_is_from": "the Materials Project"}, {"formula": "SrBi2", "space_group": "P2_1/m", "share_of_atoms": 0.375, "formation_energy_eV_per_atom": -0.726, "structure_is_by_analogy": true}, {"formula": "Bi", "share_of_atoms": 0.25}], "energy_above_that_mixture_meV_per_atom": 48}, "notes_on_the_results": {"notes": ["The relaxed crystal is itself among the listed phases, one from Alexandria.", "No moments survive from a start with parallel spins."], "on_the_method": {"known_error": "On compounds with a large volume per atom in our tests, it missed measured formation enthalpies by 0.06 eV per atom and volumes by 1.7% on average. Its competing phases and elements may have used any of our builds. Put on one zero, their energies agreed within 0.13 meV per atom in nine of ten, but about one magnetic run in fifty ended in another state."}}, "run_times": {"relaxation_and_ground_state": ["The learned potential PET-MAD, first guess at the structure, which DFT may not use (8 atoms): 15 s on 4 vCPUs (AMD EPYC).", "r²SCAN+rVV10 single point, 4 runs (8 atoms): from 11 s (128 k-points, light settings) to 21 s (384 k-points) on 4 vCPUs (Intel Xeon), summing to 65 s.", "r²SCAN+rVV10 relaxation, 2 runs (8 atoms, 5 steps): 8 s (384 k-points) and 9 s (144 k-points) on 16 vCPUs.", "r²SCAN+rVV10 single point with band energies (8 atoms, 192 k-points, bands at 121 k-points): 11 s on 16 vCPUs (Intel Xeon).", "r²SCAN+rVV10 single point with density of states (8 atoms, 64 k-points, 512-point k-mesh for the density of states): 20 s on 4 vCPUs (Intel Xeon).", "r²SCAN+rVV10+SOC single point with density of states (8 atoms, 64 k-points, 512-point k-mesh for the density of states): 11 s on 16 vCPUs (AMD EPYC).", "Together these used 17 vCPU-minutes."]}}